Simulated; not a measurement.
{"reaction": "TiCp2Me2 + NH3 → TiCpMe2(NH2) + CpH", "what": "Exchange of Cp in bis(cyclopentadienyl)dimethyltitanium with NH3, in the gas", "ligands": {"Cp": "cyclopentadienyl", "Me": "methyl", "NH2": "amido"}, "about": "Each species is calculated as one uncharged molecule in vacuum, in its lowest form found, whatever its form in a real solid, liquid or vapour. Molecules are chosen to fill series, and some have never been made.", "series": ["Exchange of Cp in MCp2Me2 with NH3, in the gas", "Exchange of Cp in TiCp2Me2 with a co-reactant, in the gas"], "method": {"program": "The DFT code, in Gaussian basis sets, with all electrons and scalar relativity (X2C).", "structures": "Shapes, conformers and spins were searched with the learned potential OrbMol-v2. The lowest few of each spin were then relaxed in PBE0-D3(BJ), which also gave the harmonic vibrations. That used x2c-TZVPPall on C and H, and the energies' basis on other atoms.", "energies": "Single points on those structures, each with a search for lower electronic states, in x2c-TZVPPall (quadruple zeta from K on) with added diffuse functions, and with no counterpoise correction. Open shells are unrestricted, and so is a singlet where that lowers it. Each species has the spin that is lowest in ωB97M-V, which is the main method. ωB97M(2) is a double hybrid.", "CCSD(T)": "On restricted Hartree–Fock orbitals, in x2c-TZVPPall, plus MP2's change on going to x2c-QZVPPall with added diffuse functions. Hf to Hg instead have cc-pwCVTZ-PP and cc-pwCVQZ-PP, with core potentials. The valence is correlated, with any shells just under it, and the rest is frozen. It isn't extrapolated to a complete basis.", "thermal_terms": "An ideal gas at 1 bar, of rigid rotors with PBE0-D3(BJ)'s unscaled harmonic vibrations. The entropy of modes under about 100 cm⁻¹ is damped by Grimme's formula. Only one conformer counts, so entropies and free energies of floppy molecules are rough. All the methods share these terms, and the spin–orbit shift.", "charges_and_bond_orders": "Intrinsic charges and spin populations come from the DFT code's own form of intrinsic atomic orbitals, and bond orders are Wiberg–Mayer indices in similar orbitals.", "spin_orbit_coupling": "Only degenerate radicals' first-order lowering is counted, from their PBE0 orbitals, or for a free atom from the DFT code's built-in PBE atom."}, "check_against_measurements": "This reaction counts as unchecked, as the check had too few cases like it. On 30 measured exchange enthalpies (nearly all the mean, per ligand, of replacing all of a centre's halides, methyls or hydrides with HF or water), ωB97M-V is off by a mean of 5 kJ/mol (11%), and passes the marks that were set beforehand.", "check_of_the_search": "Of 139 random reactions that were searched again, with 2.5 times the effort and other random starts, 0 of 263 species and 2 of 32 saddles came out over 4 kJ/mol lower. The largest fall in a barrier was 41 kJ/mol (13%). The reaction enthalpies moved by a mean of 0.1 kJ/mol (0.04%). That leaves out 1 whose repeat hadn't ended.", "products_less_reactants": {"enthalpy_at_298_K_kJ_per_mol": {"ωB97M-V": 69.1, "PBE0-D3(BJ)": 69.9, "r²SCAN-D4": 64.7, "ωB97M(2)": 89.3, "CCSD(T)": 79.8}, "agreement": "The 5 values agree on its sign. They span 25 kJ/mol, or 36% of ωB97M-V's.", "its_parts_kJ_per_mol": {"ωB97M-V electronic energy": 80.5, "spin–orbit shift": 0.0, "PBE0-D3(BJ) zero-point energy": -11.7, "heating to 298 K": 0.3}, "PBE0-D3(BJ)_entropy_at_298_K_J_per_mol_K": 58, "ωB97M-V_Gibbs_energy_at_1_bar_kJ_per_mol": {"298 K": 52, "500 K": 39, "700 K": 27}, "D3(BJ)_dispersion's_part_of_PBE0's_value_kJ_per_mol": 18.7}, "barrier": {"path": "One step, in the reactant's spin, in which one molecule of the co-reactant binds to the centre, and passes a hydrogen to the leaving ligand's donor atom. No other mechanism was searched, and one may be faster. Any complex of the two reactants isn't calculated here. Where a Lewis acid meets a base such as NH3 or H2O, the barrier from their complex can be higher by 100 kJ/mol or more.", "search": "It's the lowest found in 24 tries with the learned potential OrbMol-v2, refined in PBE0-D3(BJ). It was followed downhill to both sides in PBE0-D3(BJ) too.", "check_against_measurements": "This kind of step is unchecked, as the check had no such case. A check on 9 measured activation energies (of β-hydride elimination from alkyls of B, Al and Ga, and of the decay of SiH4, Si2H6 and GeH4) missed its marks, as only 5 gave a saddle in PBE0. With ωB97M-V added for such saddles, 9 of the same cases give one, and ωB97M-V is off by a mean of 10 kJ/mol (6.3%), and most on Si2H6, whose saddle lies under its products. Its changes between like molecules are 83% off, and too few are clear for a verdict.", "from_the_separate_reactants_to_the_saddle_without_tunnelling": {"enthalpy_at_298_K_kJ_per_mol": {"ωB97M-V": 143.5, "PBE0-D3(BJ)": 125.1, "r²SCAN-D4": 117.9, "ωB97M(2)": 161.7, "CCSD(T)": 153.5}, "agreement": "The 5 values agree on its sign. They span 44 kJ/mol, or 31% of ωB97M-V's.", "its_parts_kJ_per_mol": {"ωB97M-V electronic energy": 159.3, "spin–orbit shift": 0.0, "PBE0-D3(BJ) zero-point energy": -13.2, "heating to 298 K": -2.6}, "PBE0-D3(BJ)_entropy_at_298_K_J_per_mol_K": -134, "ωB97M-V_Gibbs_energy_at_1_bar_kJ_per_mol": {"298 K": 183, "500 K": 212, "700 K": 240}, "D3(BJ)_dispersion's_part_of_PBE0's_value_kJ_per_mol": -11.1}, "saddle_in_PBE0-D3(BJ)": {"imaginary_wavenumber_cm⁻¹": 1060, "breaking": [{"bond": "N–H", "length_Å": 1.428, "order": 0.35}, {"bond": "Ti–C", "length_Å": 3.91, "order": 0.05}], "forming": [{"bond": "C–H", "length_Å": 1.32, "order": 0.46}, {"bond": "Ti–N", "length_Å": 2.01, "order": 0.71}], "moving_hydrogen's_intrinsic_charge_e": 0.27, "centre's_intrinsic_charge_e": 1.39, "atoms_Å": "Ti 0.000 0.000 0.000; C 2.145 -0.905 -0.379; C 1.275 -1.516 -1.301; C 0.341 -2.288 -0.581; C 0.631 -2.151 0.787; C 1.741 -1.292 0.917; H 2.957 -0.239 -0.620; H 1.291 -1.386 -2.371; H -0.480 -2.841 -1.008; H 0.075 -2.588 1.603; H 2.193 -0.980 1.844; C -3.030 -0.410 -2.437; C -1.729 -0.738 -2.956; C -0.976 0.412 -2.971; C -1.822 1.517 -2.609; C -3.076 1.038 -2.356; H -3.904 -1.038 -2.559; H -1.385 -1.735 -3.193; H 0.055 0.495 -3.282; H -1.507 2.548 -2.545; H -3.930 1.613 -2.027; C -0.017 0.768 1.956; H -0.395 0.055 2.692; H 0.959 1.130 2.284; H -0.703 1.624 1.917; C 0.869 1.778 -0.689; H 0.086 2.540 -0.597; H 1.700 2.060 -0.038; H 1.219 1.766 -1.722; N -1.971 -0.384 0.081; H -2.609 -0.505 -1.190; H -2.248 -1.235 0.554; H -2.501 0.369 0.508"}}, "rates": {"method": "Transition-state theory for this one path, with no tunnelling or recrossing, for a free precursor molecule in 100 Pa of the co-reactant. It's capped where the step or its reverse would outrun the collisions of hard spheres 5 Å across. Where the two bind by over about 90 kJ/mol, most of the precursor can be held as their complex, and reacts more slowly than this. It's the forward rate alone, in the high-pressure limit, so a small molecule at a reactor's pressure can be far slower, and a surface far faster. The rates aren't checked against measurements, and an error of 10 kJ/mol changes one 8-fold at 300 °C. The methods share their entropies, whose error can be tenfold too, and isn't in the spread.", "200 °C": {"log10_of_the_rate_per_s": {"ωB97M-V": -13.0, "PBE0-D3(BJ)": -10.9, "r²SCAN-D4": -10.1, "ωB97M(2)": -15.0, "CCSD(T)": -14.1}, "spread_across_methods_in_powers_of_ten": 4.8, "in_ωB97M-V": {"set_by": "the saddle", "ΔH_kJ_per_mol": 145, "log10_of_the_prefactor_of_exp(−ΔH/RT)_per_s": 3.0}}, "300 °C": {"log10_of_the_rate_per_s": {"ωB97M-V": -10.2, "PBE0-D3(BJ)": -8.5, "r²SCAN-D4": -7.8, "ωB97M(2)": -11.8, "CCSD(T)": -11.1}, "spread_across_methods_in_powers_of_ten": 4.0, "in_ωB97M-V": {"set_by": "the saddle", "ΔH_kJ_per_mol": 146, "log10_of_the_prefactor_of_exp(−ΔH/RT)_per_s": 3.2}}, "400 °C": {"log10_of_the_rate_per_s": {"ωB97M-V": -8.2, "PBE0-D3(BJ)": -6.7, "r²SCAN-D4": -6.2, "ωB97M(2)": -9.6, "CCSD(T)": -8.9}, "spread_across_methods_in_powers_of_ten": 3.4, "in_ωB97M-V": {"set_by": "the saddle", "ΔH_kJ_per_mol": 148, "log10_of_the_prefactor_of_exp(−ΔH/RT)_per_s": 3.3}}}, "species": [{"species": "TiCp2Me2", "name": "bis(cyclopentadienyl)dimethyltitanium", "formula": "C12H16Ti", "spin": "singlet", "starts_relaxed": {"by the learned potential": 32, "by DFT, until clearly higher": 1}, "in_PBE0-D3(BJ)": {"bonds_to_the_centre": [{"ligand": "Cp", "count": 2, "binds": "by 5 of its 5 possible donor atoms", "distances_Å": {"Ti–C": [2.365, 2.377, 2.396, 2.401, 2.41]}, "sum_of_those_bonds'_orders": 1.2, "ligand's_intrinsic_charge_e": -0.28}, {"ligand": "Me", "count": 2, "distances_Å": {"Ti–C": 2.148}, "bond_order": 0.8, "relaxed_force_constant_N_per_m": 155, "ligand's_intrinsic_charge_e": -0.35}], "angles_degrees": {"C–Ti–C": [92], "C–Ti–Cp": [105, 106], "Cp–Ti–Cp": [135]}, "centre's_charge_e": {"intrinsic": 1.25, "Bader": 1.82}, "dipole_moment_D": 1.71, "highest_filled_level_eV": -6.64, "orbital_gap_eV": 5.25, "zero_point_energy_kJ_per_mol": 635.1, "entropy_at_298_K_J_per_mol_K": 463, "strongest_harmonic_infrared_bands_[cm⁻¹,km/mol]": [[836, 298], [1048, 38], [3027, 48], [3111, 31], [3129, 55]], "atoms_Å": "Ti 0.000 0.000 0.000; C 2.167 -1.033 0.050; C 1.310 -1.856 -0.700; C 0.302 -2.339 0.166; C 0.554 -1.825 1.451; C 1.698 -1.013 1.378; H 3.016 -0.487 -0.329; H 1.402 -2.078 -1.750; H -0.505 -3.001 -0.103; H -0.042 -2.000 2.331; H 2.116 -0.437 2.187; C -2.225 0.127 -0.894; C -1.474 -0.725 -1.720; C -0.451 0.043 -2.321; C -0.589 1.371 -1.875; C -1.677 1.420 -0.989; H -3.057 -0.163 -0.271; H -1.644 -1.779 -1.867; H 0.293 -0.317 -3.014; H 0.046 2.199 -2.144; H -2.006 2.288 -0.441; C -1.099 0.434 1.794; H -0.414 0.478 2.644; H -1.600 1.400 1.703; H -1.861 -0.319 2.014; C 1.241 1.737 0.239; H 0.617 2.633 0.272; H 1.805 1.672 1.171; H 1.959 1.858 -0.578"}}, {"species": "NH3", "name": "ammonia", "formula": "H3N", "smiles": "N", "spin": "singlet"}, {"species": "TiCpMe2(NH2)", "name": "amido(cyclopentadienyl)dimethyltitanium", "formula": "C7H13NTi", "spin": "singlet", "starts_relaxed": {"by the learned potential": 32, "by DFT, until clearly higher": 1}, "in_PBE0-D3(BJ)": {"bonds_to_the_centre": [{"ligand": "Cp", "count": 1, "binds": "by 5 of its 5 possible donor atoms", "distances_Å": {"Ti–C": [2.366, 2.367, 2.374, 2.375, 2.379]}, "sum_of_those_bonds'_orders": 1.13, "ligand's_intrinsic_charge_e": -0.31}, {"ligand": "Me", "count": 2, "distances_Å": {"Ti–C": 2.092}, "bond_order": 0.83, "relaxed_force_constant_N_per_m": 180, "ligand's_intrinsic_charge_e": -0.37}, {"ligand": "NH2", "count": 1, "distances_Å": {"Ti–N": 1.888}, "bond_order": 1.06, "relaxed_force_constant_N_per_m": 317, "ligand's_intrinsic_charge_e": -0.31}], "angles_degrees": {"C–Ti–C": [100], "C–Ti–Cp": [114], "C–Ti–N": [105, 106], "Cp–Ti–N": [116]}, "centre's_charge_e": {"intrinsic": 1.38, "Bader": 1.98}, "dipole_moment_D": 1.37, "highest_filled_level_eV": -7.07, "orbital_gap_eV": 5.87, "zero_point_energy_kJ_per_mol": 470.2, "entropy_at_298_K_J_per_mol_K": 440, "strongest_harmonic_infrared_bands_[cm⁻¹,km/mol]": [[538, 97], [587, 49], [707, 102], [828, 153], [1534, 52]], "atoms_Å": "Ti 0.000 0.000 0.000; C 1.427 1.883 0.233; C 0.902 1.922 -1.074; C 1.369 0.792 -1.772; C 2.190 0.052 -0.896; C 2.226 0.726 0.342; H 1.231 2.597 1.016; H 0.213 2.660 -1.456; H 1.121 0.526 -2.787; H 2.676 -0.884 -1.124; H 2.743 0.396 1.230; C -1.249 1.026 1.328; H -0.772 1.291 2.274; H -2.076 0.339 1.544; H -1.666 1.932 0.880; C -1.373 -0.458 -1.511; H -2.192 -0.993 -1.015; H -0.972 -1.102 -2.297; H -1.785 0.443 -1.974; N 0.391 -1.642 0.847; H 1.255 -2.116 1.057; H -0.385 -2.206 1.174"}}, {"species": "CpH", "name": "cyclopentadiene", "formula": "C5H6", "smiles": "C1=CCC=C1", "spin": "singlet"}], "run_times": ["search over shapes, conformers and spins, with the learned potential OrbMol-v2, 4 runs (4 to 29 atoms): 11 to 218 s each on 4 vCPUs (AMD EPYC, Intel Xeon).", "PBE0-D3(BJ) relaxations and vibrations, in the DFT code (29 atoms): 132 s on 16 vCPUs (AMD EPYC).", "single points in four functionals, with PBE0's charges and bond orders, in the DFT code, 2 runs (29 to 33 atoms): 183 to 330 s each on 16 vCPUs (AMD EPYC).", "PBE0-D3(BJ) relaxations and vibrations, in the DFT code, 2 runs (4 to 11 atoms): 7 to 23 s each on 4 vCPUs (AMD EPYC).", "single points in four functionals, with PBE0's charges and bond orders, in the DFT code, 2 runs (4 to 11 atoms): 15 to 40 s each on 4 vCPUs (AMD EPYC).", "PBE0-D3(BJ) relaxations and vibrations, in the DFT code (22 atoms): 237 s on 8 vCPUs (AMD EPYC).", "single points in four functionals, with PBE0's charges and bond orders, in the DFT code (22 atoms): 183 s on 8 vCPUs (AMD EPYC).", "CCSD(T) in a triple-zeta basis, and MP2 in a quadruple-zeta one, in the DFT code (29 atoms): 60 s on one H200.", "CCSD(T) in a triple-zeta basis, and MP2 in a quadruple-zeta one, in the DFT code (4 atoms): 3 s on 4 vCPUs (AMD EPYC).", "CCSD(T) in a triple-zeta basis, and MP2 in a quadruple-zeta one, in the DFT code (22 atoms): 533 s on 32 vCPUs (AMD EPYC).", "CCSD(T) in a triple-zeta basis, and MP2 in a quadruple-zeta one, in the DFT code (11 atoms): 24 s on 8 vCPUs (AMD EPYC).", "search for the saddle point, with the learned potential OrbMol-v2 (33 atoms): 1,323 s on 4 vCPUs (AMD EPYC).", "PBE0-D3(BJ) saddle search and vibrations, in the DFT code (33 atoms): 974 s on 16 vCPUs (AMD EPYC).", "CCSD(T) in a triple-zeta basis, and MP2 in a quadruple-zeta one, in the DFT code (33 atoms): 114 s on one H100."]}